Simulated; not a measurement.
{"formula": "ScW2", "space_group": "Fd-3m", "property": "electric field gradients and quadrupole couplings", "method": {"name": "r²SCAN", "program": "dft", "known_error": "In our tests on 74 crystals, 83 quadrupole couplings of various elements lay typically 10% from the measured ones, and within 25% four times in five, though small ones can be far off."}, "notes": ["The gradients are for atoms at rest. Vzz is the tensor's principal value of largest size.", "Spin–orbit coupling is left out, which can move the gradients at and beside W. In our tests it moved some heavy elements' by next to nothing, and Bi's in Bi₂Se₃ by over half.", "We haven't compared a gradient at W with measurement, so the known error doesn't cover it."], "values": {"sites": {"Sc": {"Vzz_1e21_V_per_m2": 0.0}, "W": {"Vzz_1e21_V_per_m2": -20.2, "asymmetry": 0.0, "Vzz_axis": "along ⟨111⟩"}}}, "structure": {"origin_choice": 2, "cell": {"a": 7.614}, "sites": [["Sc", "8a", 0.125, 0.125, 0.125], ["W", "16d", 0.5, 0.5, 0.5]], "relaxed_in": "r²SCAN", "starting_structure": "a calculated one from the Open Quantum Materials Database"}, "ground_state": {"method": "r²SCAN", "program": "dft", "energy_above_hull_meV_per_atom": 86, "magnetic_order": "none"}, "notes_on_the_results": {"notes": ["Among the atoms of W, Vzz lies along 4 different directions.", "By Löwdin's projections, W's d orbitals hold 5.15 electrons, and dxy + dx²−y² − (dxz + dyz)/2 − dz² is −0.06, with z along the axis of Vzz. These counts move charge from anions to cations, so they compare only between sites with like neighbours, and to about 0.03 electron. A positive imbalance makes Vzz more positive, but uneven p orbitals, which aren't counted, often outweigh it."]}, "run_times": {"this_property": ["r²SCAN single point with electric field gradients, 2 runs (6 atoms): 11 s (12×12×12 k-mesh) and 17 s (15×15×15 k-mesh) on 4 vCPUs (Intel Xeon).", "r²SCAN single point (6 atoms, 9×9×9 k-mesh): 8 s on 4 vCPUs (Intel Xeon).", "Together these used 2.4 vCPU-minutes."]}}